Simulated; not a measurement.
{"formula": "Ac3Al2RhO9", "space_group": "P-3m1", "property": "pair of antisites", "of": {"defect": "Al and Rh on each other's sites", "charge": 0}, "method": {"name": "r²SCAN supercell, relaxed in a fixed cell", "program": "dft", "known_error": "It wasn't checked against measurement; in our tests larger cells changed it by up to 0.52 eV, and may change it by more where the two atoms aren't neighbours or leave their sites."}, "notes": ["Two nearby atoms of unlike elements, from among Ac, Al and Rh, were exchanged in a supercell of 120 atoms that repeats every 11.0 Å, and all atoms were relaxed in the fixed cell.", "Only the neutral defect was calculated, though in a crystal with a gap a charged one may cost less.", "An element's sites are numbered in the order in which the structure lists them.", "The values leave out spin–orbit coupling.", "The remaining notes are on the crystal's structure and ground state.", "In our tests on compounds of Rh, Ir, Pd, Pt or Au with oxygen or a halogen, the gap in r²SCAN was typically 30 to 50% narrower than HSE06's, which may itself be too wide."], "structure": {"cell": {"a": 5.517, "c": 6.782}, "sites": [["Al", "2d", "1/3", "2/3", 0.3425], ["Rh", "1a", 0, 0, 0], ["Ac", "1b", 0, 0, 0.5], ["Ac", "2d", "1/3", "2/3", 0.8371], ["O", "3f", 0.5, 0, 0.5], ["O", "6i", 0.1723, 0.8277, 0.1756]], "relaxed_in": "r²SCAN", "starting_structure": "a calculated one from the Alexandria database"}, "values": {"energy_to_exchange_two_nearby_atoms_eV": 0.39}, "ground_state": {"method": "r²SCAN", "program": "dft", "energy_above_hull_meV_per_atom": 3, "magnetic_order": "none"}, "notes_on_the_results": {"notes": ["The cheapest pair is Al–Rh (3.94 Å), whose exchange takes 0.39 eV.", "The mean distance to the atoms that were nearest to each site goes from 1.91 to 2.02 Å with Rh on Al's site (6 O) and from 2.03 to 1.94 Å with Al on Rh's site (6 O).", "The crystal's gap in r²SCAN is 2.17 eV, and the swap leaves no level deep in it, and no free electrons or holes. Its empty levels lie down to about 0.3 eV under the conduction band.", "A learned potential (PET-OMat) gave DFT its first guess. It finds the crystal itself ready to distort, which may be its own error, so it didn't look for other minima, and one may be lower. Further pairs were relaxed only with that potential, which puts Ac2–Rh (3.37 Å), Ac1–Rh (3.39 Å), Ac1–Al (3.36 Å) and 3 more higher, though it can misrank them."]}, "run_times": {"this_property": ["The learned potential PET-OMat, relaxations of a supercell with an antisite pair (120 atoms, 7 defect positions): 2.4 min on 16 vCPUs (AMD EPYC).", "r²SCAN relaxation in a fixed cell, 2 runs (120 atoms, 9 k-points): 6.5 min (4 steps) and 8.2 min (6 steps) on 16 vCPUs (AMD EPYC).", "r²SCAN single point, 4 runs (120 atoms): from 3.0 min (18 k-points) to 14 min (9 k-points, spin-polarised) on 16 vCPUs, summing to 28 min.", "r²SCAN single point, 2 runs (15 atoms): 16 s (72 k-points) and 21 s (144 k-points) on 4 vCPUs (Intel Xeon).", "Together these used 12 vCPU-hours.", "Its runs, timed or not, include those on the perfect crystal."]}}